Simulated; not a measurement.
{"material": "amorphous Ti₈₅Bi₁₅ oxide", "nominal_atomic_percent": {"Bi": 5.13, "O": 65.81, "Ti": 29.06}, "how_its_cells_were_made": "The learned potential PET-MAD-S 1.6 cooled 6 melts of about 100 atoms (starting temperature 3100 to 3200 K) at 68 to 71 K/ps, with its pressure corrected to DFT's, to 45% of their starting temperature, and then to 300 K in a few ps. VASP, in r²SCAN+rVV10 without spin, then relaxed each glass's atoms and volume at 0 K. Springs kept the hot anions from pairing. So fast a quench leaves more disorder than a real glass has, and the composition may really crystallise or unmix.", "cell": "Number 5 of 6. One cell's values scatter about the glass's.", "atoms_in_the_cell": {"Bi": 6, "O": 67, "Ti": 29}, "structure": {"method": "A learned potential's quench, last relaxed in r²SCAN+rVV10 by our DFT code.", "cubic_cell_side_angstrom": 10.634, "positions_angstrom": {"Bi": [[5.37, 0.39, 3.87], [3.68, 3.7, 4.76], [1.63, 1.17, 8.63], [5.82, 6.91, 5.48], [2.61, 5.49, 7.58], [9.04, 6.11, 7.0]], "O": [[1.83, 5.4, 9.97], [7.09, 5.07, 6.36], [1.23, 7.94, 3.91], [7.6, 7.93, 6.51], [1.01, 3.09, 4.06], [3.4, 5.75, 5.46], [4.63, 4.35, 1.43], [8.97, 0.39, 4.62], [7.92, 7.98, 0.83], [6.9, 9.03, 4.27], [10.55, 10.31, 8.42], [9.62, 1.93, 2.27], [7.01, 2.06, 6.29], [7.99, 6.73, 3.92], [8.86, 2.16, 8.18], [7.96, 5.05, 8.74], [3.61, 7.05, 3.23], [9.82, 5.54, 10.19], [0.68, 10.3, 2.91], [3.01, 9.24, 1.66], [5.72, 2.47, 4.18], [0.75, 8.09, 9.14], [2.14, 10.32, 10.12], [1.69, 1.7, 1.6], [0.45, 2.89, 9.82], [10.13, 8.56, 6.1], [1.41, 7.39, 0.99], [6.26, 6.31, 9.71], [4.27, 1.2, 1.91], [6.19, 0.97, 0.11], [4.81, 3.47, 6.61], [3.48, 2.68, 10.4], [6.12, 8.91, 9.73], [1.85, 4.47, 1.63], [8.94, 3.09, 5.39], [5.73, 9.16, 1.87], [3.9, 0.84, 8.11], [10.2, 5.32, 4.97], [10.39, 4.37, 7.51], [6.51, 0.5, 8.2], [8.25, 10.4, 9.79], [6.58, 2.93, 1.73], [4.96, 0.43, 6.0], [8.28, 10.29, 6.8], [7.9, 10.42, 1.98], [3.32, 8.44, 8.59], [10.34, 9.39, 0.79], [6.17, 2.94, 8.81], [7.68, 5.18, 1.14], [1.66, 7.26, 6.6], [3.17, 0.47, 4.01], [8.59, 7.97, 8.91], [5.99, 6.77, 2.29], [2.03, 3.71, 6.41], [10.13, 6.68, 2.21], [9.28, 8.82, 3.33], [4.34, 4.82, 9.26], [5.61, 4.89, 4.19], [10.01, 4.33, 1.91], [3.95, 7.37, 0.08], [5.52, 8.82, 7.46], [2.05, 10.1, 6.9], [7.87, 4.15, 3.41], [3.84, 8.64, 5.47], [5.07, 6.35, 7.51], [8.45, 2.85, 10.49], [0.12, 1.76, 6.44]], "Ti": [[3.26, 4.43, 0.09], [8.58, 9.15, 5.29], [2.3, 8.57, 10.26], [5.01, 2.28, 0.8], [4.34, 7.86, 1.84], [5.32, 1.79, 7.34], [9.83, 9.22, 9.74], [7.42, 8.14, 2.71], [0.39, 8.34, 2.37], [0.28, 3.46, 5.78], [6.98, 3.52, 5.11], [3.93, 9.85, 6.99], [7.5, 1.59, 9.31], [0.63, 5.68, 0.79], [2.67, 7.4, 4.85], [7.26, 9.29, 8.05], [8.9, 1.49, 6.32], [9.73, 3.71, 9.17], [8.03, 6.37, 10.39], [4.98, 7.63, 9.04], [0.75, 3.02, 2.31], [9.51, 0.14, 2.88], [6.05, 4.86, 8.36], [9.29, 5.53, 3.45], [6.88, 9.92, 0.53], [8.39, 3.24, 1.62], [6.15, 4.9, 2.39], [2.47, 0.25, 2.41], [0.84, 8.8, 7.32]]}}, "density": {"method": "The volume that VASP's r²SCAN+rVV10 gave after the learned potential's quench.", "known_error": "It was 4% from the measured density (root mean square) in 45 oxide glasses and dense films.", "g_per_cm3": 5.13}, "thermal_conductivity": {"method": "Calculated by the harmonic theory of Allen and Feldman, in r²SCAN+rVV10 without spin, by our plane-wave PAW DFT code. That relaxed the cell's atoms again at its volume, to 0.003 eV/Å, and found its force constants by perturbation theory, at 500 eV and Γ. They were interpolated to 4×4×4 wavevectors, with the long-ranged forces of the Born charges. A mode's diffusivity sums its couplings to the others by the heat flux, and we gave that sum's delta function a Gaussian's standard deviation of 1.1 meV, which is four spacings of the lower half of the modes. The modes have Bose–Einstein statistics, and the structure is frozen at every temperature. Anharmonicity, the long free paths of sound waves, any electrons' heat and a film's interfaces are left out.", "known_error": "It usually reads low, and it failed its check on films. For about 55 bulk oxide glasses at room temperature, it gave a median 0.8 of the measured value, and 0.65 to 1.1 for eight in ten. About a quarter of those were measured as diffusivities, which we multiplied by our own heat capacities. For 19 oxide and nitride films the median was 0.8 too, but that range was 0.5 to 1.6, and it predicted the changes between one laboratory's films no better than assuming none. In–Zn and In–Ga–Zn oxides read 0.45 to 0.75, and no oxide of Hf or Zr could be checked. Other temperatures are nearly unchecked, and the cold values can be much lower still, as Si₃N₄'s was at 100 K.", "at_300_k_w_per_m_k": 1.09, "along_x_y_and_z_at_300_k_w_per_m_k": [1.14, 0.998, 1.13], "by_temperature_w_per_m_k": {"100 K": 0.465, "150 K": 0.706, "200 K": 0.881, "250 K": 1.0, "300 K": 1.09, "400 K": 1.2, "500 K": 1.26, "600 K": 1.3}}, "dielectric_response": {"method": "Perturbation theory in r²SCAN+rVV10 by our DFT code, on a shifted 2×2×2 mesh, with the ions' part from the harmonic modes at Γ. One soft mode can dominate that part in a cell.", "known_error": "These weren't themselves checked against measurements. In 356 oxide cells both constants were a median 2% above those of a method in VASP, whose static constant erred by about 25% against measured oxides. That one was 1.6 to 1.8 times too high for five of nine films with much La or Zr, and only 0.4 to 0.6 of the four highest measured constants, those of Nb₂O₅, SrTa₂O₆, LaLuO₃ and a bismuth borate.", "electronic_dielectric_constant": 5.88, "static_dielectric_constant": 36.5, "mean_born_charges_e": {"Bi": 4.79, "O": -2.76, "Ti": 5.38}}, "run_times": ["r²SCAN+rVV10 relaxation, perturbation theory with a field and Allen–Feldman sums in our DFT code (102 atoms): 612 s on 16 vCPUs (AMD EPYC)."]}